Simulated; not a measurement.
{"material": "amorphous Nb₆₆Ta₁₃Zn₈Te₁₃ oxide", "nominal_atomic_percent": {"Nb": 19.91, "O": 69.83, "Ta": 3.92, "Te": 3.92, "Zn": 2.41}, "how_its_cells_were_made": "The learned potential PET-MAD-S 1.6 cooled 6 melts of about 101 atoms (starting temperature 3300 to 3800 K) at 73 to 84 K/ps, with its pressure corrected to DFT's, to 45% of their starting temperature, and then to 300 K in a few ps. VASP, in r²SCAN+rVV10 without spin, then relaxed each glass's atoms and volume at 0 K. Springs kept the hot anions from pairing. So fast a quench leaves more disorder than a real glass has, and the composition may really crystallise or unmix.", "cell": "Number 1 of 6. One cell's values scatter about the glass's.", "atoms_in_the_cell": {"Nb": 20, "O": 70, "Ta": 4, "Te": 4, "Zn": 2}, "structure": {"method": "A learned potential's quench, last relaxed in r²SCAN+rVV10 by our DFT code.", "cubic_cell_side_angstrom": 11.463, "positions_angstrom": {"Nb": [[1.2, 5.86, 4.72], [11.07, 10.04, 0.95], [6.14, 3.54, 7.93], [7.16, 2.07, 2.68], [3.81, 2.73, 1.74], [5.36, 11.04, 1.93], [3.85, 5.64, 6.51], [4.43, 6.75, 1.37], [9.46, 3.15, 8.24], [9.82, 1.2, 5.26], [1.31, 7.32, 1.38], [6.35, 5.48, 3.72], [7.61, 6.45, 8.01], [9.91, 7.47, 10.54], [7.51, 0.22, 7.75], [9.07, 4.68, 1.63], [10.66, 9.9, 8.63], [3.11, 9.31, 10.78], [4.96, 9.06, 7.5], [8.42, 1.13, 11.26]], "O": [[8.18, 6.91, 9.75], [9.55, 11.41, 0.59], [1.21, 5.58, 0.71], [2.08, 4.79, 9.54], [6.91, 0.79, 1.05], [9.16, 3.94, 6.22], [2.98, 6.91, 5.0], [6.02, 5.45, 7.38], [8.33, 2.87, 1.18], [7.94, 4.46, 8.52], [1.53, 8.81, 9.37], [9.39, 2.31, 10.04], [3.18, 3.01, 11.27], [5.64, 2.94, 1.65], [0.66, 0.1, 0.7], [2.05, 9.46, 4.59], [4.01, 4.12, 7.73], [8.73, 1.73, 3.73], [4.49, 10.03, 3.22], [1.86, 4.59, 3.49], [3.06, 9.67, 7.24], [6.09, 0.69, 3.39], [9.59, 5.6, 0.15], [6.66, 3.5, 3.91], [5.32, 7.03, 3.14], [2.65, 11.16, 10.41], [1.51, 9.22, 0.66], [11.24, 4.41, 4.69], [10.92, 4.13, 8.71], [6.55, 8.03, 7.79], [4.37, 8.98, 9.4], [0.09, 0.02, 9.37], [7.65, 6.07, 4.8], [3.91, 7.17, 7.55], [4.45, 9.8, 0.5], [10.98, 9.84, 2.72], [11.42, 1.81, 4.34], [11.0, 7.83, 0.83], [7.56, 2.09, 8.17], [10.19, 8.08, 8.68], [0.84, 7.05, 3.17], [7.98, 0.54, 6.04], [4.85, 5.01, 5.0], [2.04, 5.14, 6.37], [8.58, 8.17, 0.47], [10.72, 3.63, 1.94], [10.37, 9.45, 10.57], [9.5, 5.51, 3.26], [2.38, 1.88, 8.86], [1.73, 2.39, 1.94], [5.95, 7.19, 0.28], [8.98, 6.52, 6.86], [4.08, 5.02, 1.56], [5.7, 2.5, 6.52], [11.43, 6.39, 9.99], [4.89, 8.76, 5.61], [3.09, 7.35, 0.04], [9.04, 10.52, 8.0], [7.23, 5.29, 2.04], [10.32, 10.96, 5.21], [0.35, 9.65, 7.1], [6.74, 9.65, 1.56], [5.88, 10.75, 7.63], [4.08, 0.82, 1.37], [3.09, 7.79, 2.42], [3.72, 2.62, 3.58], [10.12, 1.73, 7.13], [11.1, 6.7, 5.5], [7.64, 0.16, 9.91], [5.31, 3.0, 9.53]], "Ta": [[3.34, 3.29, 9.44], [0.59, 3.16, 3.14], [9.62, 5.46, 5.23], [3.6, 8.61, 4.17]], "Te": [[0.47, 4.67, 10.54], [6.92, 8.79, 11.37], [1.75, 8.38, 7.56], [1.27, 0.96, 10.52]], "Zn": [[0.26, 9.94, 4.5], [4.97, 2.84, 4.88]]}}, "density": {"method": "The volume that VASP's r²SCAN+rVV10 gave after the learned potential's quench.", "known_error": "It was 4% from the measured density (root mean square) in 45 oxide glasses and dense films.", "g_per_cm3": 4.79}, "thermal_conductivity": {"method": "Calculated by the harmonic theory of Allen and Feldman, in r²SCAN+rVV10 without spin, by our plane-wave PAW DFT code. That relaxed the cell's atoms again at its volume, to 0.003 eV/Å, and found its force constants by perturbation theory, at 500 eV and Γ. They were interpolated to 4×4×4 wavevectors, with the long-ranged forces of the Born charges. A mode's diffusivity sums its couplings to the others by the heat flux, and we gave that sum's delta function a Gaussian's standard deviation of 1.1 meV, which is four spacings of the lower half of the modes. The modes have Bose–Einstein statistics, and the structure is frozen at every temperature. Anharmonicity, the long free paths of sound waves, any electrons' heat and a film's interfaces are left out.", "known_error": "It usually reads low, and it failed its check on films. For about 55 bulk oxide glasses at room temperature, it gave a median 0.8 of the measured value, and 0.65 to 1.1 for eight in ten. About a quarter of those were measured as diffusivities, which we multiplied by our own heat capacities. For 19 oxide and nitride films the median was 0.8 too, but that range was 0.5 to 1.6, and it predicted the changes between one laboratory's films no better than assuming none. In–Zn and In–Ga–Zn oxides read 0.45 to 0.75, and no oxide of Hf or Zr could be checked. Other temperatures are nearly unchecked, and the cold values can be much lower still, as Si₃N₄'s was at 100 K.", "at_300_k_w_per_m_k": 0.663, "along_x_y_and_z_at_300_k_w_per_m_k": [0.728, 0.588, 0.673], "by_temperature_w_per_m_k": {"100 K": 0.35, "150 K": 0.472, "200 K": 0.558, "250 K": 0.619, "300 K": 0.663, "400 K": 0.721, "500 K": 0.754, "600 K": 0.775}}, "dielectric_response": {"method": "Perturbation theory in r²SCAN+rVV10 by our DFT code, on a shifted 2×2×2 mesh, with the ions' part from the harmonic modes at Γ. One soft mode can dominate that part in a cell.", "known_error": "These weren't themselves checked against measurements. In 356 oxide cells both constants were a median 2% above those of a method in VASP, whose static constant erred by about 25% against measured oxides. That one was 1.6 to 1.8 times too high for five of nine films with much La or Zr, and only 0.4 to 0.6 of the four highest measured constants, those of Nb₂O₅, SrTa₂O₆, LaLuO₃ and a bismuth borate.", "electronic_dielectric_constant": 4.33, "static_dielectric_constant": 20.8, "mean_born_charges_e": {"Nb": 6.18, "O": -2.43, "Ta": 6.02, "Te": 4.42, "Zn": 2.41}}, "run_times": ["r²SCAN+rVV10 relaxation, perturbation theory with a field and Allen–Feldman sums in our DFT code (100 atoms): 706 s on 16 vCPUs (AMD EPYC)."]}